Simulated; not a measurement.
{"material": "amorphous Nb₀.₆Si₀.₄O₁.₉₇N₀.₂₂ on GaN", "family": "amorphous insulators on GaN and silicon carbide", "design": {"channel": "GaN", "host": "Nb", "guest": "Si", "share": 0.4, "nitrogen": 0.1}, "what": "one periodic stack of amorphous Nb₀.₆Si₀.₄O₁.₉₇N₀.₂₂ and GaN(0001), with two interfaces", "formula": "Ga120Nb21H18N129O76Si14", "method": "Quenched from the melt with the learned potential PET-MAD, and partly relaxed in r²SCAN with the channel's inner planes held. The barriers use this stack's line-up, HSE06 edges for the channel, and dielectric-dependent PBE0 edges for the vibrating glass. The channel is two mirrored halves, whose backs are capped with hydrogen and face each other across a gap.", "check_against_measurements": {"summary": "Barriers for holes were compared with 18 photoemission values from three groups, mostly of simple oxides on GaN. A change of insulator within one group's values was 0.63 eV off, against 1.03 eV for predicting no change, but among the metal oxides alone it was hardly better than predicting no change. Barriers for electrons failed the same check (1.6 eV off, no better than no change), and oxynitrides, the interface's own dipole and the other properties are unchecked.", "properties": {"barrier for holes": {"bar": "missed, with an error in a change of 0.63 eV, where 0.5 was allowed and predicting no change gives 1.03", "least_change_taken_as_resolved": "0.65 eV"}}, "failed": {"barrier for electrons": "an error in a change of 1.63 eV, against a bar of 0.50 and 1.60 for predicting no change"}}, "known_limit": "Against 12 measured cases on GaN and SiC, ten of this method's conduction edges were within about 0.8 eV, as often high as low. MgO's was about 3 eV too low, and that of an oxide of Al and Ti 1.5 eV too high. So a change in the barrier for electrons between insulators was no better than predicting none.", "caveats": ["By our own rule, a cell is partly crystallised if its cations' strongest Bragg peak is over half a perfect crystal's. Glassy ones have 0.15 to 0.4 of it, and some lie between.", "The hybrid's gaps of these glasses can miss those of real films by about 2 eV either way. Silica's is 9.9 eV against a measured 8.9 (Afanas'ev and Stesmans, 2000), and MgO's barriers on GaN are 2.3 eV for holes and 0.1 for electrons, against a measured 1.2 and 2.8 (Supardan and colleagues, 2019)."], "quench_ps": 13.8, "partly_crystallised": false, "strongest_bragg_peak_of_the_cations": 0.222, "barriers_ev": {"electrons": 1.469, "holes": 0.675}, "r2scan_gap_at_one_k_point_ev": 1.706, "largest_force_left_ev_angstrom": 0.139, "structure_from_learned_potential": {"lattice_angstrom": [[9.567, 5.524, 0.0], [-9.567, 5.524, 0.0], [0.0, 0.0, 47.768]], "sites_fractional": [["Ga", 0.9946, 0.4972, 0.5878], ["Ga", 0.1851, 0.8386, 0.5869], ["Ga", 0.0024, 0.0034, 0.5823], ["Ga", 0.1633, 0.3338, 0.5885], ["Ga", 0.332, 0.6581, 0.5849], ["Ga", 0.3355, 0.1731, 0.5867], ["Ga", 0.5032, 0.5032, 0.5862], ["Ga", 0.6621, 0.8314, 0.5846], ["Ga", 0.4858, 0.9878, 0.5874], ["Ga", 0.6583, 0.3289, 0.5902], ["Ga", 0.8334, 0.6696, 0.5887], ["Ga", 0.8297, 0.1708, 0.5886], ["N", 0.1608, 0.6631, 0.5745], ["N", 0.3333, 0.0076, 0.5727], ["N", 0.1673, 0.1679, 0.5734], ["N", 0.3327, 0.4929, 0.573], ["N", 0.4954, 0.8303, 0.5724], ["N", 0.5016, 0.3364, 0.5734], ["N", 0.671, 0.6689, 0.5726], ["N", 0.8335, 0.003, 0.5753], ["N", 0.6556, 0.1589, 0.575], ["N", 0.8303, 0.5004, 0.5761], ["N", 0.0082, 0.8353, 0.5767], ["N", 0.9956, 0.3356, 0.5739], ["Ga", 0.1651, 0.6656, 0.5328], ["Ga", 0.334, 0.0017, 0.5323], ["Ga", 0.1686, 0.1686, 0.5323], ["Ga", 0.3334, 0.4983, 0.5326], ["Ga", 0.4992, 0.8336, 0.5321], ["Ga", 0.5011, 0.3339, 0.533], ["Ga", 0.6669, 0.666, 0.5323], ["Ga", 0.8325, 0.0012, 0.5326], ["Ga", 0.6645, 0.1659, 0.5339], ["Ga", 0.8323, 0.4992, 0.5339], ["Ga", 0.0009, 0.8322, 0.533], ["Ga", 0.9996, 0.3338, 0.5331], ["N", 0.0, 0.5, 0.5196], ["N", 0.1667, 0.8333, 0.5196], ["N", 0.0, 0.0, 0.5196], ["N", 0.1667, 0.3333, 0.5196], ["N", 0.3333, 0.6667, 0.5196], ["N", 0.3333, 0.1667, 0.5196], ["N", 0.5, 0.5, 0.5196], ["N", 0.6667, 0.8333, 0.5196], ["N", 0.5, 0.0, 0.5196], ["N", 0.6667, 0.3333, 0.5196], ["N", 0.8333, 0.6667, 0.5196], ["N", 0.8333, 0.1667, 0.5196], ["Ga", 0.0, 0.5, 0.4786], ["Ga", 0.1667, 0.8333, 0.4786], ["Ga", 0.0, 0.0, 0.4786], ["Ga", 0.1667, 0.3333, 0.4786], ["Ga", 0.3333, 0.6667, 0.4786], ["Ga", 0.3333, 0.1667, 0.4786], ["Ga", 0.5, 0.5, 0.4786], ["Ga", 0.6667, 0.8333, 0.4786], ["Ga", 0.5, 0.0, 0.4786], ["Ga", 0.6667, 0.3333, 0.4786], ["Ga", 0.8333, 0.6667, 0.4786], ["Ga", 0.8333, 0.1667, 0.4786], ["N", 0.1667, 0.6667, 0.4652], ["N", 0.3333, 1.0, 0.4652], ["N", 0.1667, 0.1667, 0.4652], ["N", 0.3333, 0.5, 0.4652], ["N", 0.5, 0.8333, 0.4652], ["N", 0.5, 0.3333, 0.4652], ["N", 0.6667, 0.6667, 0.4652], ["N", 0.8333, 1.0, 0.4652], ["N", 0.6667, 0.1667, 0.4652], ["N", 0.8333, 0.5, 0.4652], ["N", 0.0, 0.8333, 0.4652], ["N", 1.0, 0.3333, 0.4652], ["Ga", 0.1667, 0.6667, 0.4243], ["Ga", 0.3333, 1.0, 0.4243], ["Ga", 0.1667, 0.1667, 0.4243], ["Ga", 0.3333, 0.5, 0.4243], ["Ga", 0.5, 0.8333, 0.4243], ["Ga", 0.5, 0.3333, 0.4243], ["Ga", 0.6667, 0.6667, 0.4243], ["Ga", 0.8333, 1.0, 0.4243], ["Ga", 0.6667, 0.1667, 0.4243], ["Ga", 0.8333, 0.5, 0.4243], ["Ga", 0.0, 0.8333, 0.4243], ["Ga", 1.0, 0.3333, 0.4243], ["N", 0.0, 0.5, 0.4109], ["N", 0.1667, 0.8333, 0.4109], ["N", 0.0, 0.0, 0.4109], ["N", 0.1667, 0.3333, 0.4109], ["N", 0.3333, 0.6667, 0.4109], ["N", 0.3333, 0.1667, 0.4109], ["N", 0.5, 0.5, 0.4109], ["N", 0.6667, 0.8333, 0.4109], ["N", 0.5, 0.0, 0.4109], ["N", 0.6667, 0.3333, 0.4109], ["N", 0.8333, 0.6667, 0.4109], ["N", 0.8333, 0.1667, 0.4109], ["Ga", 0.0, 0.5, 0.3699], ["Ga", 0.1667, 0.8333, 0.3699], ["Ga", 0.0, 0.0, 0.3699], ["Ga", 0.1667, 0.3333, 0.3699], ["Ga", 0.3333, 0.6667, 0.3699], ["Ga", 0.3333, 0.1667, 0.3699], ["Ga", 0.5, 0.5, 0.3699], ["Ga", 0.6667, 0.8333, 0.3699], ["Ga", 0.5, 0.0, 0.3699], ["Ga", 0.6667, 0.3333, 0.3699], ["Ga", 0.8333, 0.6667, 0.3699], ["Ga", 0.8333, 0.1667, 0.3699], ["N", 0.1667, 0.6667, 0.3565], ["N", 0.3333, 1.0, 0.3565], ["N", 0.1667, 0.1667, 0.3565], ["N", 0.3333, 0.5, 0.3565], ["N", 0.5, 0.8333, 0.3565], ["N", 0.5, 0.3333, 0.3565], ["N", 0.6667, 0.6667, 0.3565], ["N", 0.8333, 1.0, 0.3565], ["N", 0.6667, 0.1667, 0.3565], ["N", 0.8333, 0.5, 0.3565], ["N", 0.0, 0.8333, 0.3565], ["N", 1.0, 0.3333, 0.3565], ["H", 0.3333, 1.0, 0.3351], ["H", 0.1667, 0.1667, 0.3351], ["H", 0.3333, 0.5, 0.3351], ["H", 0.5, 0.8333, 0.3351], ["H", 0.6667, 0.6667, 0.3351], ["H", 0.6667, 0.1667, 0.3351], ["H", 0.8333, 0.5, 0.3351], ["H", 0.0, 0.8333, 0.3351], ["H", 1.0, 0.3333, 0.3351], ["Ga", 0.9954, 0.498, 0.9997], ["Ga", 0.1614, 0.8273, 0.9993], ["Ga", 0.9951, 0.9934, 0.9965], ["Ga", 0.1547, 0.3185, 0.9991], ["Ga", 0.3346, 0.6639, 0.0005], ["Ga", 0.3365, 0.1696, 0.0005], ["Ga", 0.4994, 0.5007, 0.0017], ["Ga", 0.6666, 0.8331, 0.0023], ["Ga", 0.4958, 0.9938, 0.002], ["Ga", 0.6635, 0.3337, 0.0029], ["Ga", 0.8295, 0.6651, 0.0027], ["Ga", 0.8255, 0.1679, 0.9951], ["N", 0.1651, 0.6617, 0.0128], ["N", 0.3282, 0.9965, 0.0124], ["N", 0.1636, 0.1576, 0.0129], ["N", 0.3244, 0.4893, 0.0124], ["N", 0.498, 0.8292, 0.0153], ["N", 0.5004, 0.3353, 0.0154], ["N", 0.6638, 0.6654, 0.0155], ["N", 0.8348, 0.0065, 0.0114], ["N", 0.6624, 0.1652, 0.0135], ["N", 0.832, 0.4984, 0.0145], ["N", 0.9992, 0.8327, 0.0135], ["N", 0.9931, 0.3301, 0.0119], ["Ga", 0.1665, 0.6659, 0.054], ["Ga", 0.3322, 0.9995, 0.0539], ["Ga", 0.1659, 0.1649, 0.0537], ["Ga", 0.3315, 0.4979, 0.0539], ["Ga", 0.4998, 0.8325, 0.0552], ["Ga", 0.5001, 0.3336, 0.0554], ["Ga", 0.6663, 0.6665, 0.0554], ["Ga", 0.835, 0.0025, 0.0531], ["Ga", 0.6673, 0.1663, 0.0543], ["Ga", 0.8338, 0.5, 0.055], ["Ga", 0.0007, 0.8347, 0.0541], ["Ga", 0.9985, 0.3323, 0.0533], ["N", 0.0, 0.5, 0.0678], ["N", 0.1667, 0.8333, 0.0678], ["N", 0.0, 0.0, 0.0678], ["N", 0.1667, 0.3333, 0.0678], ["N", 0.3333, 0.6667, 0.0678], ["N", 0.3333, 0.1667, 0.0678], ["N", 0.5, 0.5, 0.0678], ["N", 0.6667, 0.8333, 0.0678], ["N", 0.5, 0.0, 0.0678], ["N", 0.6667, 0.3333, 0.0678], ["N", 0.8333, 0.6667, 0.0678], ["N", 0.8333, 0.1667, 0.0678], ["Ga", 0.0, 0.5, 0.1087], ["Ga", 0.1667, 0.8333, 0.1087], ["Ga", 0.0, 0.0, 0.1087], ["Ga", 0.1667, 0.3333, 0.1087], ["Ga", 0.3333, 0.6667, 0.1087], ["Ga", 0.3333, 0.1667, 0.1087], ["Ga", 0.5, 0.5, 0.1087], ["Ga", 0.6667, 0.8333, 0.1087], ["Ga", 0.5, 0.0, 0.1087], ["Ga", 0.6667, 0.3333, 0.1087], ["Ga", 0.8333, 0.6667, 0.1087], ["Ga", 0.8333, 0.1667, 0.1087], ["N", 0.1667, 0.6667, 0.1221], ["N", 0.3333, 1.0, 0.1221], ["N", 0.1667, 0.1667, 0.1221], ["N", 0.3333, 0.5, 0.1221], ["N", 0.5, 0.8333, 0.1221], ["N", 0.5, 0.3333, 0.1221], ["N", 0.6667, 0.6667, 0.1221], ["N", 0.8333, 1.0, 0.1221], ["N", 0.6667, 0.1667, 0.1221], ["N", 0.8333, 0.5, 0.1221], ["N", 0.0, 0.8333, 0.1221], ["N", 1.0, 0.3333, 0.1221], ["Ga", 0.1667, 0.6667, 0.1631], ["Ga", 0.3333, 1.0, 0.1631], ["Ga", 0.1667, 0.1667, 0.1631], ["Ga", 0.3333, 0.5, 0.1631], ["Ga", 0.5, 0.8333, 0.1631], ["Ga", 0.5, 0.3333, 0.1631], ["Ga", 0.6667, 0.6667, 0.1631], ["Ga", 0.8333, 1.0, 0.1631], ["Ga", 0.6667, 0.1667, 0.1631], ["Ga", 0.8333, 0.5, 0.1631], ["Ga", 0.0, 0.8333, 0.1631], ["Ga", 1.0, 0.3333, 0.1631], ["N", 0.0, 0.5, 0.1765], ["N", 0.1667, 0.8333, 0.1765], ["N", 0.0, 0.0, 0.1765], ["N", 0.1667, 0.3333, 0.1765], ["N", 0.3333, 0.6667, 0.1765], ["N", 0.3333, 0.1667, 0.1765], ["N", 0.5, 0.5, 0.1765], ["N", 0.6667, 0.8333, 0.1765], ["N", 0.5, 0.0, 0.1765], ["N", 0.6667, 0.3333, 0.1765], ["N", 0.8333, 0.6667, 0.1765], ["N", 0.8333, 0.1667, 0.1765], ["Ga", 0.0, 0.5, 0.2175], ["Ga", 0.1667, 0.8333, 0.2175], ["Ga", 0.0, 0.0, 0.2175], ["Ga", 0.1667, 0.3333, 0.2175], ["Ga", 0.3333, 0.6667, 0.2175], ["Ga", 0.3333, 0.1667, 0.2175], ["Ga", 0.5, 0.5, 0.2175], ["Ga", 0.6667, 0.8333, 0.2175], ["Ga", 0.5, 0.0, 0.2175], ["Ga", 0.6667, 0.3333, 0.2175], ["Ga", 0.8333, 0.6667, 0.2175], ["Ga", 0.8333, 0.1667, 0.2175], ["N", 0.1667, 0.6667, 0.2309], ["N", 0.3333, 1.0, 0.2309], ["N", 0.1667, 0.1667, 0.2309], ["N", 0.3333, 0.5, 0.2309], ["N", 0.5, 0.8333, 0.2309], ["N", 0.5, 0.3333, 0.2309], ["N", 0.6667, 0.6667, 0.2309], ["N", 0.8333, 1.0, 0.2309], ["N", 0.6667, 0.1667, 0.2309], ["N", 0.8333, 0.5, 0.2309], ["N", 0.0, 0.8333, 0.2309], ["N", 1.0, 0.3333, 0.2309], ["H", 0.3333, 1.0, 0.2522], ["H", 0.1667, 0.1667, 0.2522], ["H", 0.3333, 0.5, 0.2522], ["H", 0.5, 0.8333, 0.2522], ["H", 0.6667, 0.6667, 0.2522], ["H", 0.6667, 0.1667, 0.2522], ["H", 0.8333, 0.5, 0.2522], ["H", 0.0, 0.8333, 0.2522], ["H", 1.0, 0.3333, 0.2522], ["Nb", 0.3562, 0.9172, 0.7932], ["Si", 0.9097, 0.672, 0.7114], ["O", 0.9141, 0.1073, 0.9084], ["N", 0.014, 0.6294, 0.7949], ["O", 0.3592, 0.194, 0.6251], ["O", 0.0794, 0.2312, 0.9645], ["O", 0.2238, 0.0848, 0.9208], ["O", 0.9594, 0.1875, 0.7973], ["O", 0.4073, 0.5494, 0.9167], ["O", 0.7609, 0.8836, 0.8699], ["O", 0.6681, 0.3658, 0.9612], ["Nb", 0.6112, 0.0495, 0.9334], ["O", 0.6368, 0.6837, 0.7564], ["Si", 0.028, 0.7568, 0.7727], ["N", 0.0309, 0.1048, 0.6723], ["O", 0.3867, 0.2287, 0.9643], ["Si", 0.1712, 0.2213, 0.8533], ["O", 0.9318, 0.4689, 0.6366], ["O", 0.4288, 0.7688, 0.6633], ["O", 0.1647, 0.3569, 0.8638], ["O", 0.675, 0.0921, 0.8904], ["O", 0.8321, 0.6694, 0.9649], ["Nb", 0.1442, 0.3108, 0.6623], ["O", 0.5191, 0.2754, 0.6829], ["O", 0.4607, 0.5873, 0.8666], ["Si", 0.1213, 0.3073, 0.7998], ["O", 0.8037, 0.3764, 0.9135], ["Nb", 0.3787, 0.1702, 0.8997], ["O", 0.7112, 0.8551, 0.6728], ["O", 0.5265, 0.5057, 0.9628], ["O", 0.7316, 0.578, 0.8689], ["O", 0.4046, 0.0441, 0.8751], ["Si", 0.9072, 0.9978, 0.8838], ["O", 0.6213, 0.793, 0.6217], ["O", 0.8316, 0.7108, 0.6271], ["Si", 0.7939, 0.1133, 0.7996], ["O", 0.5468, 0.8577, 0.9191], ["O", 0.1762, 0.7998, 0.8424], ["Nb", 0.5867, 0.5931, 0.7191], ["O", 0.2493, 0.6325, 0.8663], ["N", 0.6423, 0.1958, 0.7247], ["N", 0.7765, 0.1922, 0.9562], ["O", 0.2967, 0.6164, 0.6215], ["O", 0.5238, 0.2362, 0.7637], ["O", 0.5075, 0.1282, 0.9234], ["O", 0.914, 0.8041, 0.7817], ["Nb", 0.6445, 0.6861, 0.86], ["O", 0.7464, 0.5642, 0.721], ["O", 0.1924, 0.3034, 0.9134], ["O", 0.1626, 0.7065, 0.6527], ["O", 0.2456, 0.8055, 0.9071], ["Si", 0.7089, 0.1424, 0.6991], ["O", 0.5804, 0.993, 0.6879], ["Nb", 0.8718, 0.7691, 0.9323], ["O", 0.9108, 0.8099, 0.6989], ["Si", 0.6063, 0.1494, 0.7586], ["Si", 0.5164, 0.3635, 0.9503], ["O", 0.8062, 0.1932, 0.6252], ["O", 0.4911, 0.8854, 0.8568], ["O", 0.1847, 0.8933, 0.7777], ["Si", 0.3152, 0.7463, 0.6398], ["O", 0.3035, 0.7386, 0.8043], ["O", 0.528, 0.7306, 0.7103], ["O", 0.195, 0.3234, 0.7696], ["Nb", 0.1087, 0.6055, 0.8226], ["O", 0.139, 0.7797, 0.9616], ["O", 0.308, 0.1386, 0.7243], ["O", 0.3365, 0.361, 0.6638], ["O", 0.5419, 0.5158, 0.625], ["N", 0.944, 0.6576, 0.9127], ["N", 0.1202, 0.2937, 0.6252], ["O", 0.7344, 0.9515, 0.7901], ["O", 0.3491, 0.8788, 0.6179], ["O", 0.5017, 0.3531, 0.9164], ["O", 0.6665, 0.2995, 0.8624], ["O", 0.1269, 0.4487, 0.8105], ["Nb", 0.8085, 0.4648, 0.8777], ["O", 0.4919, 0.9815, 0.7642], ["Nb", 0.484, 0.3354, 0.6484], ["O", 0.5029, 0.969, 0.9646], ["O", 0.095, 0.4547, 0.6733], ["Nb", 0.5263, 0.7062, 0.94], ["Nb", 0.0749, 0.14, 0.9312], ["O", 0.3745, 0.6682, 0.9632], ["Si", 0.7842, 0.3071, 0.6421], ["N", 0.4482, 0.4152, 0.7291], ["Nb", 0.7355, 0.7816, 0.7879], ["Nb", 0.6784, 0.6984, 0.6453], ["Si", 0.0377, 0.5559, 0.6642], ["Nb", 0.2089, 0.2452, 0.7354], ["O", 0.9544, 0.4823, 0.9602], ["O", 0.1775, 0.3367, 0.7097], ["N", 0.6582, 0.6864, 0.8205], ["Si", 0.5602, 0.8394, 0.6845], ["O", 0.3001, 0.2163, 0.8683], ["O", 0.697, 0.7045, 0.9171], ["O", 0.4522, 0.0448, 0.8199], ["O", 0.6076, 0.5751, 0.6771], ["O", 0.0053, 0.712, 0.7397], ["O", 0.9725, 0.9259, 0.904], ["Nb", 0.9188, 0.9966, 0.699], ["Nb", 0.5994, 0.0892, 0.8571], ["O", 0.8199, 0.095, 0.7092], ["O", 0.1395, 0.5252, 0.9149], ["Nb", 0.099, 0.6666, 0.9301], ["O", 0.0385, 0.0713, 0.7322], ["N", 0.6521, 0.3291, 0.6299], ["Si", 0.8079, 0.3547, 0.9468], ["O", 0.9844, 0.9577, 0.9575], ["O", 0.742, 0.1173, 0.8311], ["O", 0.0197, 0.0833, 0.8592], ["O", 0.9567, 0.5942, 0.6881], ["O", 0.1953, 0.2451, 0.82], ["Nb", 0.4952, 0.2648, 0.7235], ["O", 0.7736, 0.2629, 0.6748], ["Nb", 0.2598, 0.4925, 0.892], ["O", 0.9563, 0.514, 0.8537], ["O", 0.6752, 0.8151, 0.9647], ["O", 0.7383, 0.1885, 0.7786], ["Nb", 0.3063, 0.8248, 0.8693]]}, "structure_after_r2scan": {"lattice_angstrom": [[9.567, 5.524, 0.0], [-9.567, 5.524, 0.0], [0.0, 0.0, 47.768]], "sites_fractional": [["Ga", 0.9943, 0.4969, 0.5893], ["Ga", 0.186, 0.8389, 0.5875], ["Ga", 0.0025, 0.003, 0.5826], ["Ga", 0.1636, 0.3343, 0.5886], ["Ga", 0.3325, 0.6585, 0.5855], ["Ga", 0.3362, 0.1733, 0.5875], ["Ga", 0.5046, 0.5037, 0.5868], ["Ga", 0.6611, 0.8301, 0.5851], ["Ga", 0.4862, 0.9891, 0.5874], ["Ga", 0.6592, 0.33, 0.5902], ["Ga", 0.8341, 0.6701, 0.5889], ["Ga", 0.8297, 0.1706, 0.5885], ["N", 0.1612, 0.6628, 0.5748], ["N", 0.3335, 0.008, 0.5726], ["N", 0.1676, 0.1682, 0.5736], ["N", 0.3342, 0.4942, 0.5732], ["N", 0.4953, 0.8308, 0.5725], ["N", 0.5016, 0.3366, 0.5734], ["N", 0.6717, 0.6691, 0.5726], ["N", 0.8331, 0.0021, 0.5753], ["N", 0.6563, 0.1596, 0.5748], ["N", 0.8314, 0.5012, 0.576], ["N", 0.009, 0.8356, 0.5764], ["N", 0.9958, 0.3358, 0.574], ["Ga", 0.1648, 0.6652, 0.5333], ["Ga", 0.334, 0.0018, 0.5325], ["Ga", 0.1688, 0.1686, 0.5327], ["Ga", 0.3338, 0.4986, 0.5329], ["Ga", 0.4992, 0.8337, 0.5323], ["Ga", 0.501, 0.334, 0.5332], ["Ga", 0.6669, 0.6659, 0.5326], ["Ga", 0.8324, 0.0011, 0.5329], ["Ga", 0.6644, 0.1659, 0.534], ["Ga", 0.8328, 0.4995, 0.5342], ["Ga", 0.0012, 0.8321, 0.5334], ["Ga", 0.9997, 0.3344, 0.5334], ["N", 0.0, 0.5, 0.5196], ["N", 0.1667, 0.8333, 0.5196], ["N", 0.0, 0.0, 0.5196], ["N", 0.1667, 0.3333, 0.5196], ["N", 0.3333, 0.6667, 0.5196], ["N", 0.3333, 0.1667, 0.5196], ["N", 0.5, 0.5, 0.5196], ["N", 0.6667, 0.8333, 0.5196], ["N", 0.5, 0.0, 0.5196], ["N", 0.6667, 0.3333, 0.5196], ["N", 0.8333, 0.6667, 0.5196], ["N", 0.8333, 0.1667, 0.5196], ["Ga", 0.0, 0.5, 0.4786], ["Ga", 0.1667, 0.8333, 0.4786], ["Ga", 0.0, 0.0, 0.4786], ["Ga", 0.1667, 0.3333, 0.4786], ["Ga", 0.3333, 0.6667, 0.4786], ["Ga", 0.3333, 0.1667, 0.4786], ["Ga", 0.5, 0.5, 0.4786], ["Ga", 0.6667, 0.8333, 0.4786], ["Ga", 0.5, 0.0, 0.4786], ["Ga", 0.6667, 0.3333, 0.4786], ["Ga", 0.8333, 0.6667, 0.4786], ["Ga", 0.8333, 0.1667, 0.4786], ["N", 0.1667, 0.6667, 0.4652], ["N", 0.3333, 1.0, 0.4652], ["N", 0.1667, 0.1667, 0.4652], ["N", 0.3333, 0.5, 0.4652], ["N", 0.5, 0.8333, 0.4652], ["N", 0.5, 0.3333, 0.4652], ["N", 0.6667, 0.6667, 0.4652], ["N", 0.8333, 1.0, 0.4652], ["N", 0.6667, 0.1667, 0.4652], ["N", 0.8333, 0.5, 0.4652], ["N", 0.0, 0.8333, 0.4652], ["N", 1.0, 0.3333, 0.4652], ["Ga", 0.1667, 0.6667, 0.4243], ["Ga", 0.3333, 1.0, 0.4243], ["Ga", 0.1667, 0.1667, 0.4243], ["Ga", 0.3333, 0.5, 0.4243], ["Ga", 0.5, 0.8333, 0.4243], ["Ga", 0.5, 0.3333, 0.4243], ["Ga", 0.6667, 0.6667, 0.4243], ["Ga", 0.8333, 1.0, 0.4243], ["Ga", 0.6667, 0.1667, 0.4243], ["Ga", 0.8333, 0.5, 0.4243], ["Ga", 0.0, 0.8333, 0.4243], ["Ga", 1.0, 0.3333, 0.4243], ["N", 0.0, 0.5, 0.4109], ["N", 0.1667, 0.8333, 0.4109], ["N", 0.0, 0.0, 0.4109], ["N", 0.1667, 0.3333, 0.4109], ["N", 0.3333, 0.6667, 0.4109], ["N", 0.3333, 0.1667, 0.4109], ["N", 0.5, 0.5, 0.4109], ["N", 0.6667, 0.8333, 0.4109], ["N", 0.5, 0.0, 0.4109], ["N", 0.6667, 0.3333, 0.4109], ["N", 0.8333, 0.6667, 0.4109], ["N", 0.8333, 0.1667, 0.4109], ["Ga", 0.0, 0.5, 0.3699], ["Ga", 0.1667, 0.8333, 0.3699], ["Ga", 0.0, 0.0, 0.3699], ["Ga", 0.1667, 0.3333, 0.3699], ["Ga", 0.3333, 0.6667, 0.3699], ["Ga", 0.3333, 0.1667, 0.3699], ["Ga", 0.5, 0.5, 0.3699], ["Ga", 0.6667, 0.8333, 0.3699], ["Ga", 0.5, 0.0, 0.3699], ["Ga", 0.6667, 0.3333, 0.3699], ["Ga", 0.8333, 0.6667, 0.3699], ["Ga", 0.8333, 0.1667, 0.3699], ["N", 0.1667, 0.6667, 0.3565], ["N", 0.3333, 1.0, 0.3565], ["N", 0.1667, 0.1667, 0.3565], ["N", 0.3333, 0.5, 0.3565], ["N", 0.5, 0.8333, 0.3565], ["N", 0.5, 0.3333, 0.3565], ["N", 0.6667, 0.6667, 0.3565], ["N", 0.8333, 1.0, 0.3565], ["N", 0.6667, 0.1667, 0.3565], ["N", 0.8333, 0.5, 0.3565], ["N", 0.0, 0.8333, 0.3565], ["N", 1.0, 0.3333, 0.3565], ["H", 0.3333, 1.0, 0.3351], ["H", 0.1667, 0.1667, 0.3351], ["H", 0.3333, 0.5, 0.3351], ["H", 0.5, 0.8333, 0.3351], ["H", 0.6667, 0.6667, 0.3351], ["H", 0.6667, 0.1667, 0.3351], ["H", 0.8333, 0.5, 0.3351], ["H", 0.0, 0.8333, 0.3351], ["H", 1.0, 0.3333, 0.3351], ["Ga", 0.9991, 0.5002, 0.9996], ["Ga", 0.1649, 0.8292, 0.9989], ["Ga", 0.9995, 0.9958, 0.9964], ["Ga", 0.1587, 0.3216, 0.9989], ["Ga", 0.3387, 0.6662, 0.0002], ["Ga", 0.3404, 0.1726, 0.0002], ["Ga", 0.5028, 0.5027, 0.0016], ["Ga", 0.6699, 0.8355, 0.0021], ["Ga", 0.4993, 0.9964, 0.0015], ["Ga", 0.6672, 0.3356, 0.0027], ["Ga", 0.8326, 0.6673, 0.0022], ["Ga", 0.8287, 0.1701, 0.9951], ["N", 0.1687, 0.6638, 0.0126], ["N", 0.3314, 0.9988, 0.0122], ["N", 0.1672, 0.1604, 0.0126], ["N", 0.3282, 0.4917, 0.0124], ["N", 0.5013, 0.8318, 0.0151], ["N", 0.5043, 0.3376, 0.0154], ["N", 0.667, 0.6677, 0.0153], ["N", 0.8386, 0.0086, 0.0114], ["N", 0.6654, 0.1672, 0.0135], ["N", 0.8353, 0.5008, 0.0143], ["N", 0.0024, 0.8345, 0.0134], ["N", 0.9965, 0.3318, 0.0119], ["Ga", 0.1669, 0.6662, 0.0538], ["Ga", 0.3326, 0.9998, 0.0537], ["Ga", 0.1662, 0.1651, 0.0535], ["Ga", 0.3319, 0.4982, 0.0538], ["Ga", 0.5002, 0.8329, 0.055], ["Ga", 0.5005, 0.3339, 0.0553], ["Ga", 0.6666, 0.6668, 0.0552], ["Ga", 0.8356, 0.0029, 0.053], ["Ga", 0.6674, 0.1665, 0.0542], ["Ga", 0.834, 0.5004, 0.0548], ["Ga", 0.0011, 0.8349, 0.0539], ["Ga", 0.9989, 0.3325, 0.0532], ["N", 0.0, 0.5, 0.0678], ["N", 0.1667, 0.8333, 0.0678], ["N", 0.0, 0.0, 0.0678], ["N", 0.1667, 0.3333, 0.0678], ["N", 0.3333, 0.6667, 0.0678], ["N", 0.3333, 0.1667, 0.0678], ["N", 0.5, 0.5, 0.0678], ["N", 0.6667, 0.8333, 0.0678], ["N", 0.5, 0.0, 0.0678], ["N", 0.6667, 0.3333, 0.0678], ["N", 0.8333, 0.6667, 0.0678], ["N", 0.8333, 0.1667, 0.0678], ["Ga", 0.0, 0.5, 0.1087], ["Ga", 0.1667, 0.8333, 0.1087], ["Ga", 0.0, 0.0, 0.1087], ["Ga", 0.1667, 0.3333, 0.1087], ["Ga", 0.3333, 0.6667, 0.1087], ["Ga", 0.3333, 0.1667, 0.1087], ["Ga", 0.5, 0.5, 0.1087], ["Ga", 0.6667, 0.8333, 0.1087], ["Ga", 0.5, 0.0, 0.1087], ["Ga", 0.6667, 0.3333, 0.1087], ["Ga", 0.8333, 0.6667, 0.1087], ["Ga", 0.8333, 0.1667, 0.1087], ["N", 0.1667, 0.6667, 0.1221], ["N", 0.3333, 1.0, 0.1221], ["N", 0.1667, 0.1667, 0.1221], ["N", 0.3333, 0.5, 0.1221], ["N", 0.5, 0.8333, 0.1221], ["N", 0.5, 0.3333, 0.1221], ["N", 0.6667, 0.6667, 0.1221], ["N", 0.8333, 1.0, 0.1221], ["N", 0.6667, 0.1667, 0.1221], ["N", 0.8333, 0.5, 0.1221], ["N", 0.0, 0.8333, 0.1221], ["N", 1.0, 0.3333, 0.1221], ["Ga", 0.1667, 0.6667, 0.1631], ["Ga", 0.3333, 1.0, 0.1631], ["Ga", 0.1667, 0.1667, 0.1631], ["Ga", 0.3333, 0.5, 0.1631], ["Ga", 0.5, 0.8333, 0.1631], ["Ga", 0.5, 0.3333, 0.1631], ["Ga", 0.6667, 0.6667, 0.1631], ["Ga", 0.8333, 1.0, 0.1631], ["Ga", 0.6667, 0.1667, 0.1631], ["Ga", 0.8333, 0.5, 0.1631], ["Ga", 0.0, 0.8333, 0.1631], ["Ga", 1.0, 0.3333, 0.1631], ["N", 0.0, 0.5, 0.1765], ["N", 0.1667, 0.8333, 0.1765], ["N", 0.0, 0.0, 0.1765], ["N", 0.1667, 0.3333, 0.1765], ["N", 0.3333, 0.6667, 0.1765], ["N", 0.3333, 0.1667, 0.1765], ["N", 0.5, 0.5, 0.1765], ["N", 0.6667, 0.8333, 0.1765], ["N", 0.5, 0.0, 0.1765], ["N", 0.6667, 0.3333, 0.1765], ["N", 0.8333, 0.6667, 0.1765], ["N", 0.8333, 0.1667, 0.1765], ["Ga", 0.0, 0.5, 0.2175], ["Ga", 0.1667, 0.8333, 0.2175], ["Ga", 0.0, 0.0, 0.2175], ["Ga", 0.1667, 0.3333, 0.2175], ["Ga", 0.3333, 0.6667, 0.2175], ["Ga", 0.3333, 0.1667, 0.2175], ["Ga", 0.5, 0.5, 0.2175], ["Ga", 0.6667, 0.8333, 0.2175], ["Ga", 0.5, 0.0, 0.2175], ["Ga", 0.6667, 0.3333, 0.2175], ["Ga", 0.8333, 0.6667, 0.2175], ["Ga", 0.8333, 0.1667, 0.2175], ["N", 0.1667, 0.6667, 0.2309], ["N", 0.3333, 1.0, 0.2309], ["N", 0.1667, 0.1667, 0.2309], ["N", 0.3333, 0.5, 0.2309], ["N", 0.5, 0.8333, 0.2309], ["N", 0.5, 0.3333, 0.2309], ["N", 0.6667, 0.6667, 0.2309], ["N", 0.8333, 1.0, 0.2309], ["N", 0.6667, 0.1667, 0.2309], ["N", 0.8333, 0.5, 0.2309], ["N", 0.0, 0.8333, 0.2309], ["N", 1.0, 0.3333, 0.2309], ["H", 0.3333, 1.0, 0.2522], ["H", 0.1667, 0.1667, 0.2522], ["H", 0.3333, 0.5, 0.2522], ["H", 0.5, 0.8333, 0.2522], ["H", 0.6667, 0.6667, 0.2522], ["H", 0.6667, 0.1667, 0.2522], ["H", 0.8333, 0.5, 0.2522], ["H", 0.0, 0.8333, 0.2522], ["H", 1.0, 0.3333, 0.2522], ["Nb", 0.366, 0.9251, 0.7927], ["Si", 0.9117, 0.6757, 0.7111], ["O", 0.9327, 0.1171, 0.9074], ["N", 0.0272, 0.639, 0.7943], ["O", 0.3596, 0.1923, 0.6254], ["O", 0.0947, 0.2431, 0.9634], ["O", 0.2381, 0.0933, 0.9196], ["O", 0.972, 0.1996, 0.7974], ["O", 0.4191, 0.5565, 0.9164], ["O", 0.777, 0.8942, 0.8695], ["O", 0.676, 0.3701, 0.9612], ["Nb", 0.6183, 0.0541, 0.9329], ["O", 0.643, 0.6905, 0.7565], ["Si", 0.0389, 0.7643, 0.7717], ["N", 0.0366, 0.1105, 0.6718], ["O", 0.3948, 0.2333, 0.9641], ["Si", 0.1868, 0.2314, 0.8525], ["O", 0.9343, 0.4708, 0.6354], ["O", 0.4284, 0.7798, 0.664], ["O", 0.176, 0.3646, 0.8632], ["O", 0.6853, 0.0971, 0.8904], ["O", 0.8376, 0.6757, 0.9646], ["Nb", 0.1477, 0.315, 0.6626], ["O", 0.5279, 0.2827, 0.6829], ["O", 0.4745, 0.5971, 0.8664], ["Si", 0.1342, 0.3182, 0.7994], ["O", 0.813, 0.3799, 0.9134], ["Nb", 0.393, 0.1807, 0.8987], ["O", 0.7118, 0.86, 0.6715], ["O", 0.5337, 0.5096, 0.9629], ["O", 0.7415, 0.5844, 0.869], ["O", 0.4152, 0.0501, 0.8747], ["Si", 0.9246, 0.0058, 0.8831], ["O", 0.6168, 0.789, 0.6216], ["O", 0.8347, 0.7133, 0.6269], ["Si", 0.8063, 0.1238, 0.7993], ["O", 0.5512, 0.8614, 0.9187], ["O", 0.184, 0.8056, 0.8421], ["Nb", 0.5932, 0.6039, 0.7198], ["O", 0.2615, 0.6405, 0.8661], ["N", 0.6537, 0.2059, 0.7248], ["N", 0.7837, 0.1961, 0.9563], ["O", 0.3024, 0.6223, 0.6222], ["O", 0.5374, 0.2491, 0.7637], ["O", 0.5177, 0.136, 0.9231], ["O", 0.9247, 0.8115, 0.7805], ["Nb", 0.6582, 0.6958, 0.8602], ["O", 0.7486, 0.567, 0.7206], ["O", 0.2092, 0.3115, 0.9124], ["O", 0.1607, 0.7087, 0.6518], ["O", 0.254, 0.8104, 0.9064], ["Si", 0.7167, 0.15, 0.6991], ["O", 0.5876, 0.0024, 0.6876], ["Nb", 0.8825, 0.7764, 0.9319], ["O", 0.9107, 0.8135, 0.6991], ["Si", 0.618, 0.1599, 0.7588], ["Si", 0.5253, 0.3683, 0.9502], ["O", 0.8086, 0.1934, 0.625], ["O", 0.5022, 0.8914, 0.8568], ["O", 0.1955, 0.9003, 0.7759], ["Si", 0.3157, 0.7511, 0.6401], ["O", 0.316, 0.749, 0.804], ["O", 0.533, 0.7391, 0.7098], ["O", 0.2042, 0.3337, 0.7687], ["Nb", 0.1181, 0.6135, 0.8224], ["O", 0.146, 0.783, 0.9612], ["O", 0.3221, 0.1511, 0.7247], ["O", 0.3401, 0.3635, 0.6637], ["O", 0.5452, 0.5157, 0.625], ["N", 0.9515, 0.6616, 0.9128], ["N", 0.127, 0.3041, 0.6255], ["O", 0.7487, 0.9631, 0.7892], ["O", 0.3474, 0.8812, 0.6177], ["O", 0.5155, 0.3616, 0.9163], ["O", 0.6725, 0.3038, 0.863], ["O", 0.1418, 0.4598, 0.8103], ["Nb", 0.8165, 0.4695, 0.8776], ["O", 0.5037, 0.9926, 0.7639], ["Nb", 0.4858, 0.3356, 0.649], ["O", 0.5095, 0.9741, 0.9642], ["O", 0.0961, 0.459, 0.673], ["Nb", 0.5355, 0.7122, 0.9396], ["Nb", 0.0906, 0.149, 0.9306], ["O", 0.3837, 0.6733, 0.9631], ["Si", 0.7855, 0.3073, 0.6418], ["N", 0.4536, 0.4251, 0.7291], ["Nb", 0.7484, 0.7926, 0.7876], ["Nb", 0.6815, 0.7007, 0.6457], ["Si", 0.0374, 0.5584, 0.6637], ["Nb", 0.2218, 0.2589, 0.7346], ["O", 0.962, 0.4863, 0.9602], ["O", 0.1851, 0.3472, 0.709], ["N", 0.676, 0.7009, 0.8206], ["Si", 0.5646, 0.8478, 0.6841], ["O", 0.3188, 0.23, 0.8671], ["O", 0.7084, 0.7161, 0.9166], ["O", 0.4619, 0.0504, 0.8198], ["O", 0.6102, 0.5797, 0.6767], ["O", 0.0107, 0.7147, 0.7388], ["O", 0.9861, 0.9311, 0.9036], ["Nb", 0.9283, 0.0051, 0.6996], ["Nb", 0.6099, 0.094, 0.8569], ["O", 0.8267, 0.1004, 0.7091], ["O", 0.1509, 0.5312, 0.9147], ["Nb", 0.1087, 0.6709, 0.9296], ["O", 0.052, 0.0808, 0.7312], ["N", 0.6532, 0.3281, 0.6294], ["Si", 0.8161, 0.3588, 0.9466], ["O", 0.9964, 0.9667, 0.9573], ["O", 0.7534, 0.1246, 0.8309], ["O", 0.0393, 0.0894, 0.8587], ["O", 0.9551, 0.5974, 0.6871], ["O", 0.2097, 0.2557, 0.8191], ["Nb", 0.5085, 0.2786, 0.7243], ["O", 0.7819, 0.2695, 0.6745], ["Nb", 0.2721, 0.5003, 0.8914], ["O", 0.9634, 0.5188, 0.8536], ["O", 0.6835, 0.8232, 0.9645], ["O", 0.7502, 0.2008, 0.7787], ["Nb", 0.3159, 0.8324, 0.8688]]}, "definitions": "The barrier for holes is the channel's valence edge less the insulator's, and that for electrons is the insulator's conduction edge less the channel's. By our own rule, the glass's valence edge passes over one filled level for every 20 anions, which in oxides usually puts it 0.2 to 0.7 eV under the highest, and with nitrogen can put it further. Its conduction edge passes over up to as many empty levels that are spread over fewer than ten atoms.", "run_times": ["r²SCAN and HSE06 on the channel's crystal (4 atoms): 11 s on 16 vCPUs (Intel Xeon).", "melt, quench and vibrations of the glass with PET-MAD, 6 runs (102 atoms): 2,163 to 2,194 s each on 4 vCPUs (AMD EPYC).", "r²SCAN relaxation of the glass in the DFT code, 6 runs (102 atoms): 288 to 821 s each on 16 vCPUs (Intel Xeon).", "levels of the glass in the DFT code, once with HSE06 and twice with dielectric-dependent PBE0, 6 runs (102 atoms): 334 to 805 s each on 16 vCPUs (Intel Xeon).", "melt and quench of the insulator on the channel with PET-MAD, 10 runs (288 atoms): 973 to 1,496 s each on 16 vCPUs (AMD EPYC, Intel Xeon).", "r²SCAN relaxation of the stack in the DFT code, 10 runs (378 atoms): 355 to 1,874 s each on 16 vCPUs (Intel Xeon)."]}